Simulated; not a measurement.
{"formula": "Fr2KMoF6", "space_group": "Fm-3m", "property": "magnetic ordering temperature, exchange couplings and magnons", "method": {"name": "r²SCAN+U (U = 2.7 eV on Mo) fit to collinear orders' energies, with a classical Monte Carlo", "program": "The DFT code and UppASD 6.0.2", "known_error": "On oxides and fluorides with a U it was mostly too low, and came within a quarter of the measured ordering temperature for 7 of 9 in our first test but only 1 of 11 in a second, where it gave 0.1 to 2 times the measured one, and it was far too high for a ferromagnetic iodide."}, "notes": ["These values belong to the calculated collinear order, which may well not be the real one, and another order would have others.", "The couplings are from the energies of collinear orders, with the relaxed crystal held. 10 runs were made, in cells of up to 40 atoms. The k-meshes have 12 to 36 points.", "The model leaves out anisotropy, which can hold a collinear order against a small gain.", "The Curie–Weiss temperature is much rougher than an ordering temperature, and can have the wrong sign where couplings compete.", "A coupling's neighbours are the number of such pairs that an atom of its first site has, on average.", "With the same couplings, quantum spins S would have mean-field and Curie–Weiss temperatures (S + 1)/S times as large as these classical ones.", "With a U the couplings and magnons may still be too strong. Classical spins order too low, which can hide that in the temperature.", "The values leave out spin–orbit coupling.", "The remaining notes are on the crystal's structure and ground state.", "Nearly all the compounds of Fr from which the hull is built are copies of like elements' compounds, so a missing competing phase is likelier than usual.", "The gap in r²SCAN+U may be too narrow, but a U on Mo or W can also open a gap in a crystal that is really a metal.", "r²SCAN+U can choose the wrong magnetic order, or give one to a crystal that really has none."], "caution": "Some of these results are doubtful; see the notes after them.", "values": {"curie_temperature_K": null, "mean_field_temperature_K": null, "curie_weiss_temperature_K": -1.1, "model_keeps_the_order": false, "magnon_bandwidth_meV": null, "mean_spins_with_what_they_induce_μB": {"Mo": 3.0}, "chief_couplings": [{"pair": "Mo–Mo", "distance_Å": 6.58, "neighbours": 12, "J_meV": -0.02}, {"pair": "Mo–Mo", "distance_Å": 9.3, "neighbours": 6, "J_meV": 0.0}]}, "structure": {"cell": {"a": 9.303}, "sites": [["Fr", "8c", 0.25, 0.25, 0.25], ["K", "4a", 0, 0, 0], ["Mo", "4b", 0.5, 0.5, 0.5], ["F", "24e", 0.2773, 0, 0]], "relaxed_in": "r²SCAN+U (U = 2.7 eV on Mo)", "starting_structure": "a guess, made by putting other elements into another crystal's structure, with its cell estimated from like compounds, by learned potentials and a fit to DFT's volumes"}, "ground_state": {"method": "r²SCAN+U", "program": "dft", "energy_above_hull_meV_per_atom": 0, "magnetic_order": "ferromagnetic", "kind_of_order_is_decided_in_this_method": false}, "notes_on_the_results": {"notes": ["They are fitted to E = −Σ J e·e over pairs of unit vectors, so a positive J favours parallel spins. There are 2 couplings, out to 9.3 Å, which take in those of longer bonds. The fit misses the energies by 0.00 meV per spin, where those energies span 0.18 meV per spin. One of the orders lies 0.18 meV per spin below the calculated order.", "All of one atom's couplings add up to: Mo −0.27 meV.", "Cooled in UppASD, the model ends in another collinear order, 0.18 meV per spin below this order. In that state the Mo–Mo pairs at 6.58 Å that are parallel in this order have a mean cosine of −0.33, and the Mo–Mo pairs at 9.30 Å that are parallel in this order have a mean cosine of +0.33.", "In a classical Monte Carlo (UppASD) the cooled state orders at 0.12 K, against 0.33 K in mean field. Since that state isn't the collinear order that was calculated, neither of its temperatures is given as a value.", "The remaining notes are on the crystal's structure and ground state.", "The magnetic order is undecided, since the lowest states are too close to rank with confidence.", "The gap depends on the order: in r²SCAN+U and on the same k-points, another state, with opposed spins and no net moment, has a gap that is 0.08 eV wider."]}, "run_times": {"this_property": ["r²SCAN+U single point, 4 runs (20 atoms, 36 k-points, spin-polarised): 38 to 79 s each on 4 vCPUs (Intel Xeon), summing to 3.4 min.", "r²SCAN+U single point, 6 runs (40 atoms, spin-polarised): from 31 s (12 k-points) to 73 s (16 k-points) on 16 vCPUs (Intel Xeon), summing to 4.8 min.", "UppASD, classical Heisenberg Monte Carlo temperature scan with the model's ground state (1 spin and 9 couplings per cell, supercells of some thousands of spins): 28 s on 16 vCPUs (AMD EPYC).", "Together these used 98 vCPU-minutes."]}}